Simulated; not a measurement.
{"material": "amorphous Hf₆₃La₃₇ oxide", "nominal_atomic_percent": {"Hf": 22.38, "La": 13.14, "O": 64.48}, "how_its_cells_were_made": "The learned potential PET-MAD-S 1.6 cooled 6 melts of about 101 atoms (starting temperature 4300 to 4500 K) at 96 to 99 K/ps, with its pressure corrected to DFT's, to 45% of their starting temperature, and then to 300 K in a few ps. VASP, in r²SCAN+rVV10 without spin, then relaxed each glass's atoms and volume at 0 K. Springs kept the hot anions from pairing. So fast a quench leaves more disorder than a real glass has, and the composition may really crystallise or unmix.", "cell": "Number 5 of 6. One cell's values scatter about the glass's.", "atoms_in_the_cell": {"Hf": 23, "La": 14, "O": 67}, "structure": {"method": "A learned potential's quench, last relaxed in r²SCAN+rVV10 by our DFT code.", "cubic_cell_side_angstrom": 11.373, "positions_angstrom": {"Hf": [[1.87, 11.12, 3.73], [5.86, 1.28, 10.49], [2.66, 2.31, 5.38], [5.61, 2.25, 6.77], [4.78, 8.85, 3.09], [7.14, 7.39, 9.53], [4.18, 7.27, 0.17], [10.68, 0.47, 5.9], [0.99, 6.02, 10.89], [6.67, 9.95, 0.76], [7.16, 4.71, 0.89], [10.16, 3.7, 10.7], [4.09, 10.66, 6.24], [10.53, 0.63, 9.87], [1.76, 7.93, 2.41], [1.04, 9.6, 11.16], [7.51, 7.24, 3.47], [2.23, 7.84, 5.63], [7.37, 10.95, 4.43], [10.45, 9.57, 3.61], [7.06, 4.17, 8.73], [4.41, 9.83, 9.65], [4.2, 3.97, 0.01]], "La": [[4.05, 5.08, 3.53], [1.63, 2.15, 0.71], [11.04, 4.01, 7.4], [2.2, 1.4, 8.73], [9.72, 7.53, 0.69], [0.21, 4.79, 3.3], [5.84, 7.47, 6.34], [3.12, 5.06, 8.21], [0.44, 9.13, 8.12], [9.58, 7.3, 6.03], [7.58, 10.84, 7.99], [8.43, 3.7, 4.77], [9.06, 1.42, 1.96], [5.14, 1.59, 2.75]], "O": [[6.53, 8.32, 2.03], [8.05, 8.3, 7.96], [1.99, 3.23, 7.07], [3.77, 7.27, 2.18], [9.92, 3.24, 3.08], [5.13, 9.68, 7.74], [8.67, 0.05, 5.89], [5.17, 7.77, 9.76], [7.83, 8.6, 11.08], [3.14, 4.07, 1.66], [6.01, 0.17, 5.95], [0.54, 4.14, 0.39], [6.87, 0.64, 0.83], [5.82, 10.62, 2.9], [2.97, 9.76, 2.57], [11.35, 2.5, 9.32], [4.47, 1.97, 0.53], [8.57, 3.36, 0.49], [7.24, 8.9, 4.85], [0.14, 9.3, 1.68], [10.58, 1.71, 0.26], [6.14, 3.44, 10.53], [4.62, 2.94, 5.0], [6.32, 10.56, 10.15], [2.05, 3.85, 4.32], [0.66, 7.31, 6.68], [8.64, 0.69, 9.61], [7.56, 5.71, 10.43], [4.12, 0.42, 9.78], [9.09, 3.99, 8.91], [11.09, 0.12, 3.77], [6.09, 3.82, 2.35], [10.24, 5.72, 10.89], [8.18, 6.0, 2.01], [7.3, 3.36, 6.79], [0.46, 6.55, 1.66], [1.36, 0.76, 5.57], [5.32, 5.68, 0.57], [5.52, 6.96, 4.01], [3.6, 6.62, 6.46], [4.17, 8.98, 5.02], [7.72, 6.13, 5.16], [0.93, 5.32, 9.01], [10.65, 10.04, 10.28], [8.71, 10.43, 2.86], [10.34, 5.17, 5.37], [1.11, 9.03, 4.1], [6.58, 5.98, 8.06], [0.22, 7.84, 10.29], [11.16, 0.08, 7.88], [2.92, 3.17, 10.06], [1.29, 0.22, 10.77], [7.38, 1.52, 3.75], [10.43, 9.55, 5.65], [3.77, 1.18, 7.0], [9.56, 7.74, 3.58], [2.24, 7.95, 0.36], [2.33, 9.65, 6.7], [2.04, 6.63, 3.98], [4.74, 9.34, 0.4], [2.16, 1.37, 2.74], [5.0, 3.71, 7.98], [3.64, 0.34, 4.53], [3.13, 5.77, 10.59], [10.21, 2.35, 5.99], [6.36, 1.5, 8.52], [2.41, 9.5, 9.54]]}}, "density": {"method": "The volume that VASP's r²SCAN+rVV10 gave after the learned potential's quench.", "known_error": "It was 4% from the measured density (root mean square) in 45 oxide glasses and dense films.", "g_per_cm3": 8.04}, "thermal_conductivity": {"method": "Calculated by the harmonic theory of Allen and Feldman, in r²SCAN+rVV10 without spin, by our plane-wave PAW DFT code. That relaxed the cell's atoms again at its volume, to 0.003 eV/Å, and found its force constants by perturbation theory, at 500 eV and Γ. They were interpolated to 4×4×4 wavevectors, with the long-ranged forces of the Born charges. A mode's diffusivity sums its couplings to the others by the heat flux, and we gave that sum's delta function a Gaussian's standard deviation of 0.94 meV, which is four spacings of the lower half of the modes. The modes have Bose–Einstein statistics, and the structure is frozen at every temperature. Anharmonicity, the long free paths of sound waves, any electrons' heat and a film's interfaces are left out.", "known_error": "It usually reads low, and it failed its check on films. For about 55 bulk oxide glasses at room temperature, it gave a median 0.8 of the measured value, and 0.65 to 1.1 for eight in ten. About a quarter of those were measured as diffusivities, which we multiplied by our own heat capacities. For 19 oxide and nitride films the median was 0.8 too, but that range was 0.5 to 1.6, and it predicted the changes between one laboratory's films no better than assuming none. In–Zn and In–Ga–Zn oxides read 0.45 to 0.75, and no oxide of Hf or Zr could be checked. Other temperatures are nearly unchecked, and the cold values can be much lower still, as Si₃N₄'s was at 100 K.", "cautions": ["Some of these results are doubtful; see the notes after them."], "at_300_k_w_per_m_k": 0.785, "along_x_y_and_z_at_300_k_w_per_m_k": [0.784, 0.777, 0.794], "by_temperature_w_per_m_k": {"100 K": 0.411, "150 K": 0.555, "200 K": 0.66, "250 K": 0.733, "300 K": 0.785, "400 K": 0.847, "500 K": 0.881, "600 K": 0.901}, "notes_on_the_results": {"cautions": ["In this cell, some interpolated modes away from Γ are imaginary, and are left out."]}}, "dielectric_response": {"method": "Perturbation theory in r²SCAN+rVV10 by our DFT code, on a shifted 2×2×2 mesh, with the ions' part from the harmonic modes at Γ. One soft mode can dominate that part in a cell.", "known_error": "These weren't themselves checked against measurements. In 356 oxide cells both constants were a median 2% above those of a method in VASP, whose static constant erred by about 25% against measured oxides. That one was 1.6 to 1.8 times too high for five of nine films with much La or Zr, and only 0.4 to 0.6 of the four highest measured constants, those of Nb₂O₅, SrTa₂O₆, LaLuO₃ and a bismuth borate.", "electronic_dielectric_constant": 4.26, "static_dielectric_constant": 22.8, "mean_born_charges_e": {"Hf": 4.84, "La": 4.26, "O": -2.55}}, "run_times": ["r²SCAN+rVV10 relaxation, perturbation theory with a field and Allen–Feldman sums in our DFT code (104 atoms): 931 s on 16 vCPUs (AMD EPYC)."]}